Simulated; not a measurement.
{"formula": "YTiRuSi2", "space_group": "I-4m2", "property": "surface energy and work function", "of": {"face": "(0 0 1)", "terminations": ["Y, with Si at 1.21 Å beneath it as cut", "Si, with TiRu at 1.50 Å beneath it as cut"]}, "method": {"name": "r²SCAN on a slab", "program": "dft", "known_error": "In our r²SCAN tests, work functions were 0.2 eV too low on average and up to 0.7 (37 faces of 16 crystals), and five elements' mean surface energies within 21% of measurement; compounds' are untested."}, "notes": ["The surface stress is rough: in our test on one face of a metal, it went from 0.8 to 1.9 N/m with the mesh and the thickness.", "The cut breaks 25.2 Y–Si (3.06 Å), 12.6 Y–Ru (3.36 Å), 12.6 Y–Ti (3.36 Å) and 6.3 Si–Si (2.41 Å) bonds per nm², for the two new faces together.", "The slab's two sides differ, so its energy and stress are their means, and any pair of numbers is in the order of the terminations.", "The slab is bare and stoichiometric. A learned potential (PET-OMat) chose its cut and starting positions, from which r²SCAN relaxed it, with its middle held. A reconstruction may have been missed, and no other thickness was tried."], "values": {"mean_surface_energy_J_per_m2": 2.07, "work_function_eV": [2.8, 4.95], "mean_tensile_surface_stress_averaged_over_directions_N_per_m": 0.1, "outer_atoms_move_out_from_slab_middle_A": [{"Y": -0.28}, {"Si": -0.11}]}, "structure": {"cell": {"a": 3.982, "c": 10.809}, "sites": [["Y", "2a", 0, 0, 0], ["Ti", "2c", 0, 0.5, 0.25], ["Ru", "2d", 0, 0.5, 0.75], ["Si", "4e", 0, 0, 0.3885]], "relaxed_in": "r²SCAN", "starting_structure": "a calculated one from the Alexandria database", "slab": {"atoms": 15, "thickness_A": 16.2, "surface_cell": {"a": 3.98, "b": 3.98, "gamma": 90.0}}}, "ground_state": {"method": "r²SCAN", "program": "dft", "energy_above_hull_meV_per_atom": 24, "magnetic_order": "none"}, "notes_on_the_results": {"notes": ["Another cut of this face gives 1.82 J/m², as the mean of its two sides.", "Another cut of this face gives 2.05 J/m², as the mean of its two sides.", "Another cut of this face gives 2.08 J/m²."]}, "run_times": {"this_property": ["The learned potential PET-OMat, first guess at the structure, which DFT may not use (5 atoms): 8 s on 4 vCPUs (Intel Xeon).", "The learned potential PET-OMat, screening and relaxations of candidate slabs, 3 runs (at most 112 atoms): from 27 s (1 face) to 3.2 min (12 faces) on 16 vCPUs, summing to 4.2 min.", "r²SCAN relaxation in a fixed cell, 6 runs (cell with vacuum): from 24 s (15 atoms, 100 k-points, 5 steps) to 87 s (30 atoms, 50 k-points, 10 steps) on 16 vCPUs, summing to 4.3 min.", "r²SCAN single point, 8 runs: from 14 s (10 atoms, 1,200 k-points) to 64 s (30 atoms, 100 k-points, cell with vacuum) on 16 vCPUs, summing to 4.9 min.", "r²SCAN single point, 3 runs (5 atoms): from 79 s (2,352 k-points) to 2.1 min (2,340 k-points) on 4 vCPUs (Intel Xeon), summing to 5.3 min.", "Together these used 4.0 vCPU-hours.", "These runs were for 6 cuts of its faces together."]}}